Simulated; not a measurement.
{"formula": "Na2Si2O5", "space_group": "Pna2_1", "property": "orbital make-up of the electronic states", "method": {"name": "r²SCAN, with Löwdin's projections of the states", "program": "our DFT code", "known_error": "In our tests on 61 crystals, our DFT code and VASP agreed within 0.05 eV on a centre and 1 point on a share nine times in ten, but another choice of orbitals often changes a share by 10 to 60% of itself, and typically moves a centre by 0.1 eV, or by 0.3 for an early metal's d and 0.7 for a metal's p."}, "notes": ["Our DFT code projects the states on free atoms' orbitals, made orthogonal by Löwdin's method, and our own script averages over energy, so counts and shares are approximate.", "A shell's centre is the mean energy of the middle 80% of its filled states, over all its element's atoms, and its marks are the means around their 10% and 90% points. Its count includes its share of the bonds, so a formally empty shell has one too.", "What a shell has below the lowest energy that is counted, as in the 2s bands of N, O and F, is left out, so its count can be short.", "Energies are from the valence-band top, and states are counted down to −12 eV. A shell may have gaps between its marks, so its centre is a mean and needn't be a level. Weight in a distant band can pull a mark far out, and the centre too.", "The shares of the highest filled and the lowest empty state are means over any states that are degenerate with them. Those within 0.3 eV can differ, since a flatter band nearby can outweigh that state.", "The remaining notes are on the crystal's structure and ground state.", "The gap in r²SCAN is typically 20 to 30% too narrow, by our tests."], "caution": "Some of these results are doubtful; see the notes after them.", "structure": {"cell": {"a": 8.124, "b": 11.905, "c": 4.813}, "sites": [["Na", "4a", 0.0649, 0.2264, 0], ["Na", "4a", 0.1881, 0.6911, 0.0249], ["Si", "4a", 0.0525, 0.932, 0.9509], ["Si", "4a", 0.1084, 0.5256, 0.5682], ["O", "4a", 0.0285, 0.1858, 0.5158], ["O", "4a", 0.0285, 0.9618, 0.6193], ["O", "4a", 0.0571, 0.5139, 0.8981], ["O", "4a", 0.165, 0.6506, 0.5063], ["O", "4a", 0.249, 0.4293, 0.5112]], "relaxed_in": "r²SCAN", "starting_structure": "a measured one from the Crystallography Open Database"}, "values": {"filled_shells": {"Si 3p": {"electrons_per_atom": 0.9, "centre_eV": -4.33, "lower_mark_eV": -6.9, "upper_mark_eV": -1.3}, "O 2p": {"electrons_per_atom": 5.2, "centre_eV": -2.34, "lower_mark_eV": -6.2, "upper_mark_eV": -0.3}}, "shares_within_0.3_eV_of_the_valence_band_top_percent": {"O 2p": 97, "Si 3p": 1, "the rest": 2}, "shares_within_0.3_eV_of_the_conduction_band_bottom_percent": {"O 2p": 2, "Si 3p": 1, "the rest": 97}, "shares_of_the_highest_filled_state_percent": {"O 2p": 97, "Si 3p": 1, "the rest": 2}, "shares_of_the_lowest_empty_state_percent": {"the rest": 100}}, "ground_state": {"method": "r²SCAN", "program": "our DFT code", "energy_above_hull_meV_per_atom": 0, "magnetic_order": "none"}, "notes_on_the_results": {"notes": ["The rest of the states lies in shells that aren't named, such as most elements' outer s, or in no orbital, as between the atoms. At the conduction-band bottom it is so large that the named shells are a poor description. Most metals' empty p shells aren't projected on, so their neighbours' counts and shares take in part of that weight."]}, "run_times": {"this_property": ["Our DFT code, r²SCAN single point with density of states (36 atoms, 45 k-points, 420-point k-mesh for the density of states): 88 s on 16 vCPUs (AMD EPYC)."]}}